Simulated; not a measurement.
{"material": "amorphous Hf₀.₆La₀.₄O₁.₈ on monolayer MoTe₂", "family": "amorphous insulators on monolayer channels", "design": {"channel": "MoTe2", "host": "Hf", "guest": "La", "share": 0.4, "nitrogen": 0}, "what": "one periodic stack of amorphous Hf₀.₆La₀.₄O₁.₈ and monolayer MoTe₂, with two interfaces", "formula": "Hf27La18Mo12H8O85Te24", "method": "A stack is periodic, with one perfect trigonal prismatic sheet of 12 formula units between the two faces of a film of the insulator. The film was melted and quenched alone by the learned potential PET-MAD, with every mass set to 25 u, and four hydrogens on each face, which extra anions balance (two H₂O in an oxide). Restraints kept it within 21 Å, the anions apart, and each hydrogen on an anion near its face. That potential, with D3's dispersion, laid the sheet on the film and set the stack's height. Then r²SCAN+rVV10 relaxed its atoms for up to about eight steps at Γ, and r²SCAN at one other k-point lined up the sheet and the film's middle by the potentials at their atoms. The insulator's edges are medians over 6 cells of the glass alone, which PET-MAD quenched and r²SCAN relaxed. They are from PBE0 with 1/ε∞ of exact exchange, in one snapshot of PET-MAD's zero-point and 300 K vibrations. The sheet is cut from the 2H crystal, as r²SCAN+rVV10 relaxes that. Its edges are the free sheet's in HSE06, each moved as spin–orbit coupling moves r²SCAN's. The code is our DFT code, but for the crystal, the spin–orbit shifts and the glass's ε∞, which are VASP's.", "check_against_measurements": {"summary": "This method failed its check, against 20 barriers for holes by photoemission on MoS₂ and WS₂ of one or more layers. A change of insulator was 1.31 eV off (root mean square), where 0.5 was allowed and predicting no change gives 1.28. The values were 1.0 eV off, and the worst, one each of TiO₂ and ZnO, 2.5 eV. Three changes of channel on silica were 0.95 eV off, against 0.57. Six conduction edges by internal photoemission were from 0.4 eV too low to 1.4 eV too high. These figures are from before hydrogen was tethered to the anions in the melt. The channel's gap, which the barrier for electrons subtracts, is unchecked, as are the density, the permittivity and the bonds.", "properties": {}}, "caveats": ["The barriers rest on the dipoles of the film's faces, which the potential and the assumed amount of hydrogen set, and the standard errors leave that out. The potential feels no long-range field, and nothing keeps a film unpolarised. So a stack's barriers are for the film's middle, between faces whose own can differ by 2 eV. An insulator that is grown on a sheet may meet it quite differently, and its screening of the sheet's gap isn't included.", "A stack has a gap if r²SCAN gives it over 0.3 eV at its one k-point. The others are averaged in, and the mean is unsound if they are the majority.", "By our own rule, a cell is partly crystallised if its cations' strongest Bragg peak is over half a perfect crystal's. Glassy ones have 0.15 to 0.4 of it, and some lie between.", "The hybrid's gaps of these glasses can miss those of real films by about 2 eV either way. Silica's is 9.9 eV against a measured 8.9 (Afanas'ev and Stesmans, 2000).", "The quick quench leaves defects in some films, such as molecules of water, or silicon with under four anions."], "this_stack": {"electron_barrier_ev": 2.311, "hole_barrier_ev": 2.149, "r2scan_gap_at_one_k_point_ev": 1.493}, "mean_of_all_stacks": {"electron_barrier_ev": 2.554, "hole_barrier_ev": 1.907, "percent_with_a_gap": 100.0}, "partly_crystallised": false, "strongest_bragg_peak_of_the_cations": 0.219, "closest_pair_across_without_hydrogen": {"atoms": "Te–O", "angstrom": 3.16}, "hydrogens_on_no_anion": 0, "oxygens_with_two_or_more_hydrogens": 0, "quench_ps": 14.4, "structure_from_learned_potential": {"lattice_angstrom": [[12.271, 0.0, 0.0], [-6.135, 10.627, 0.0], [0.0, 0.0, 24.436]], "sites_fractional": [["Mo", 0.159, 0.6743, 0.077], ["Te", 0.8246, 0.3404, 0.0008], ["Te", 0.8232, 0.3404, 0.1485], ["Mo", 0.324, 0.0074, 0.0753], ["Te", 0.9922, 0.6751, 0.0039], ["Te", 0.9898, 0.6749, 0.1488], ["Mo", 0.1582, 0.175, 0.075], ["Te", 0.8271, 0.8427, 0.999], ["Te", 0.8235, 0.84, 0.1456], ["Mo", 0.3229, 0.5054, 0.074], ["Te", 0.9918, 0.1758, 0.0014], ["Te", 0.9893, 0.1723, 0.1478], ["Mo", 0.4914, 0.8406, 0.0745], ["Te", 0.1557, 0.5077, 0.0022], ["Te", 0.1595, 0.5062, 0.1493], ["Mo", 0.4917, 0.3422, 0.0739], ["Te", 0.1591, 0.0093, 0.0016], ["Te", 0.158, 0.0087, 0.1487], ["Mo", 0.66, 0.673, 0.0716], ["Te", 0.324, 0.3399, 0.0004], ["Te", 0.3251, 0.3412, 0.1478], ["Mo", 0.8235, 0.0076, 0.0732], ["Te", 0.4881, 0.6727, 0.001], ["Te", 0.4944, 0.6713, 0.1447], ["Mo", 0.6582, 0.175, 0.0738], ["Te", 0.3234, 0.84, 0.0025], ["Te", 0.3272, 0.8427, 0.1488], ["Mo", 0.8232, 0.5059, 0.0748], ["Te", 0.4901, 0.1732, 0.0009], ["Te", 0.492, 0.1758, 0.1475], ["Mo", 0.9929, 0.8437, 0.0747], ["Te", 0.6593, 0.5051, 0.9989], ["Te", 0.6576, 0.5087, 0.1476], ["Mo", 0.9901, 0.3412, 0.0756], ["Te", 0.6562, 0.0065, 0.0], ["Te", 0.658, 0.009, 0.1466], ["O", 0.1726, 0.7657, 0.7927], ["O", 0.7204, 0.008, 0.8102], ["La", 0.5123, 0.2184, 0.7677], ["O", 0.9735, 0.2212, 0.427], ["Hf", 0.8097, 0.4639, 0.5526], ["O", 0.982, 0.4722, 0.7957], ["O", 0.8853, 0.7635, 0.6989], ["O", 0.6629, 0.7294, 0.6321], ["O", 0.7394, 0.4129, 0.7354], ["O", 0.725, 0.2804, 0.5873], ["O", 0.9634, 0.0378, 0.7054], ["O", 0.3336, 0.1131, 0.5325], ["O", 0.7117, 0.8461, 0.7248], ["La", 0.3273, 0.9045, 0.5234], ["Hf", 0.1248, 0.5956, 0.5604], ["Hf", 0.3227, 0.917, 0.824], ["O", 0.3259, 0.663, 0.5578], ["O", 0.1419, 0.4347, 0.5688], ["O", 0.1053, 0.4233, 0.7156], ["O", 0.9642, 0.5299, 0.6083], ["O", 0.5203, 0.5994, 0.5381], ["O", 0.6218, 0.7769, 0.8811], ["O", 0.3999, 0.3743, 0.598], ["O", 0.0076, 0.9084, 0.8032], ["O", 0.0884, 0.4735, 0.4263], ["O", 0.1721, 0.9356, 0.7169], ["O", 0.5185, 0.9499, 0.3118], ["O", 0.0365, 0.673, 0.6939], ["La", 0.2954, 0.8544, 0.6785], ["O", 0.4525, 0.3243, 0.4338], ["Hf", 0.4634, 0.9711, 0.3964], ["La", 0.4832, 0.2116, 0.5938], ["O", 0.1133, 0.7928, 0.3021], ["La", 0.6198, 0.5284, 0.4614], ["Hf", 0.5264, 0.677, 0.7087], ["O", 0.8883, 0.5292, 0.8909], ["O", 0.965, 0.4473, 0.5141], ["La", 0.2476, 0.7046, 0.2865], ["O", 0.6589, 0.0105, 0.5412], ["Hf", 0.0563, 0.3482, 0.4892], ["O", 0.0082, 0.3456, 0.8716], ["O", 0.7772, 0.5666, 0.6344], ["Hf", 0.8558, 0.1853, 0.822], ["O", 0.9413, 0.8623, 0.5994], ["O", 0.4496, 0.7368, 0.2587], ["O", 0.4921, 0.757, 0.7759], ["O", 0.9183, 0.6596, 0.5418], ["Hf", 0.3281, 0.4902, 0.5621], ["Hf", 0.4349, 0.7031, 0.8492], ["La", 0.0305, 0.3809, 0.3367], ["O", 0.2525, 0.4174, 0.483], ["O", 0.055, 0.2413, 0.7877], ["Hf", 0.1199, 0.4312, 0.796], ["Hf", 0.3705, 0.3689, 0.6868], ["O", 0.3323, 0.083, 0.8199], ["Hf", 0.7466, 0.5792, 0.7208], ["O", 0.8683, 0.6275, 0.7881], ["O", 0.1526, 0.6749, 0.4878], ["O", 0.8453, 0.2006, 0.7404], ["O", 0.4271, 0.2322, 0.6818], ["O", 0.0511, 0.5378, 0.2779], ["La", 0.6343, 0.9867, 0.727], ["O", 0.7875, 0.7339, 0.4456], ["Hf", 0.0303, 0.783, 0.7572], ["Hf", 0.9686, 0.5492, 0.4409], ["O", 0.0063, 0.7129, 0.4059], ["O", 0.3793, 0.307, 0.7721], ["Hf", 0.013, 0.2227, 0.7016], ["Hf", 0.494, 0.4774, 0.8074], ["O", 0.7893, 0.4755, 0.4707], ["La", 0.5245, 0.6265, 0.3192], ["La", 0.9252, 0.4333, 0.693], ["O", 0.3386, 0.0407, 0.3759], ["O", 0.4171, 0.5581, 0.6413], ["O", 0.7427, 0.2595, 0.8319], ["La", 0.7673, 0.0417, 0.46], ["O", 0.4382, 0.5387, 0.8669], ["O", 0.2112, 0.1773, 0.4294], ["La", 0.1695, 0.0989, 0.7654], ["O", 0.2884, 0.8047, 0.3767], ["O", 0.4247, 0.4187, 0.3239], ["Hf", 0.1626, 0.8788, 0.3763], ["La", 0.3145, 0.6422, 0.4314], ["O", 0.3987, 0.839, 0.8699], ["O", 0.483, 0.8043, 0.6717], ["Hf", 0.0459, 0.1163, 0.3918], ["Hf", 0.839, 0.8936, 0.6596], ["O", 0.659, 0.0684, 0.3899], ["Hf", 0.9665, 0.7131, 0.6238], ["O", 0.6919, 0.8946, 0.2561], ["O", 0.1574, 0.7665, 0.5966], ["Hf", 0.8266, 0.8349, 0.3766], ["O", 0.9209, 0.9846, 0.452], ["O", 0.4531, 0.8521, 0.4568], ["La", 0.7944, 0.8652, 0.8157], ["O", 0.1561, 0.2842, 0.3522], ["O", 0.6649, 0.8407, 0.3707], ["O", 0.4591, 0.5561, 0.4126], ["Hf", 0.3472, 0.136, 0.4506], ["O", 0.6121, 0.4098, 0.8272], ["O", 0.0322, 0.9403, 0.3697], ["La", 0.5464, 0.8138, 0.5818], ["Hf", 0.5884, 0.5454, 0.6049], ["O", 0.2841, 0.5744, 0.3417], ["O", 0.9056, 0.0668, 0.8688], ["O", 0.7561, 0.9989, 0.6357], ["Hf", 0.3327, 0.3699, 0.3917], ["O", 0.9075, 0.1948, 0.5281], ["O", 0.825, 0.1883, 0.2906], ["O", 0.3925, 0.5107, 0.7459], ["O", 0.1895, 0.862, 0.8918], ["O", 0.8809, 0.0276, 0.3461], ["O", 0.4408, 0.9812, 0.7557], ["O", 0.1887, 0.249, 0.6887], ["O", 0.9011, 0.4686, 0.3689], ["O", 0.7674, 0.6912, 0.3261], ["O", 0.6297, 0.4422, 0.552], ["O", 0.1884, 0.9331, 0.4612], ["O", 0.2431, 0.58, 0.8394], ["O", 0.6421, 0.6319, 0.7714], ["Hf", 0.7909, 0.1566, 0.5882], ["O", 0.4215, 0.9848, 0.6109], ["O", 0.4736, 0.0752, 0.4622], ["Hf", 0.7136, 0.0063, 0.3228], ["O", 0.9312, 0.2628, 0.6407], ["La", 0.9793, 0.8516, 0.4956], ["O", 0.5695, 0.4955, 0.6866], ["La", 0.9216, 0.6196, 0.3089], ["Hf", 0.7964, 0.4439, 0.8254], ["La", 0.0926, 0.6335, 0.8786], ["H", 0.7673, 0.9126, 0.2367], ["H", 0.4851, 0.8734, 0.2894], ["H", 0.7836, 0.2203, 0.2677], ["H", 0.5301, 0.793, 0.2413], ["H", 0.6173, 0.7076, 0.9016], ["H", 0.1413, 0.9041, 0.892], ["H", 0.9882, 0.099, 0.8841], ["H", 0.0449, 0.3146, 0.8979]]}, "structure_after_r2scan": {"lattice_angstrom": [[12.271, 0.0, 0.0], [-6.135, 10.627, 0.0], [0.0, 0.0, 24.436]], "sites_fractional": [["Mo", 0.2063, 0.6941, 0.0774], ["Te", 0.8561, 0.3596, 0.9982], ["Te", 0.8549, 0.3592, 0.1528], ["Mo", 0.3403, 0.0125, 0.0761], ["Te", 0.0237, 0.6936, 0.011], ["Te", 0.0218, 0.6942, 0.1433], ["Mo", 0.2072, 0.1954, 0.0764], ["Te", 0.8593, 0.8624, 0.9971], ["Te", 0.8577, 0.861, 0.1509], ["Mo", 0.3398, 0.509, 0.0751], ["Te", 0.0247, 0.1957, 0.0093], ["Te", 0.0223, 0.1934, 0.1428], ["Mo", 0.5244, 0.8765, 0.0758], ["Te", 0.1892, 0.5283, 0.9995], ["Te", 0.1907, 0.5252, 0.153], ["Mo", 0.5238, 0.3783, 0.0752], ["Te", 0.1921, 0.0308, 0.9989], ["Te", 0.19, 0.0281, 0.1533], ["Mo", 0.7096, 0.6936, 0.0735], ["Te", 0.3565, 0.3596, 0.9981], ["Te", 0.3579, 0.3617, 0.1532], ["Mo", 0.8403, 0.0111, 0.0746], ["Te", 0.5217, 0.6922, 0.0092], ["Te", 0.527, 0.6912, 0.1393], ["Mo", 0.706, 0.1938, 0.0748], ["Te", 0.3565, 0.8613, 0.0002], ["Te", 0.3588, 0.8632, 0.1528], ["Mo", 0.8399, 0.5098, 0.0755], ["Te", 0.5228, 0.1941, 0.0082], ["Te", 0.5245, 0.1958, 0.1422], ["Mo", 0.025, 0.8786, 0.0753], ["Te", 0.6909, 0.5253, 0.997], ["Te", 0.691, 0.5284, 0.152], ["Mo", 0.0222, 0.377, 0.0762], ["Te", 0.6888, 0.0263, 0.9974], ["Te", 0.6912, 0.029, 0.1518], ["O", 0.1679, 0.7658, 0.7919], ["O", 0.7141, 0.0051, 0.8097], ["La", 0.5069, 0.2164, 0.7696], ["O", 0.9692, 0.2172, 0.4261], ["Hf", 0.8005, 0.4581, 0.5534], ["O", 0.9758, 0.4693, 0.7961], ["O", 0.8777, 0.7597, 0.6986], ["O", 0.6561, 0.7254, 0.632], ["O", 0.7329, 0.409, 0.7358], ["O", 0.7169, 0.2746, 0.5883], ["O", 0.9551, 0.0332, 0.7055], ["O", 0.331, 0.1134, 0.5297], ["O", 0.7049, 0.8421, 0.7242], ["La", 0.3214, 0.9012, 0.5213], ["Hf", 0.1164, 0.5926, 0.5602], ["Hf", 0.3172, 0.915, 0.8241], ["O", 0.318, 0.66, 0.5579], ["O", 0.133, 0.4319, 0.5703], ["O", 0.0984, 0.4181, 0.7162], ["O", 0.9564, 0.5268, 0.6086], ["O", 0.5123, 0.5943, 0.5383], ["O", 0.6156, 0.7768, 0.8809], ["O", 0.3931, 0.3713, 0.6], ["O", 0.0013, 0.9044, 0.8037], ["O", 0.0768, 0.4669, 0.428], ["O", 0.1629, 0.9323, 0.7154], ["O", 0.5062, 0.9302, 0.3096], ["O", 0.0279, 0.6676, 0.6939], ["La", 0.2895, 0.8531, 0.6774], ["O", 0.4454, 0.3194, 0.4284], ["Hf", 0.4524, 0.9626, 0.3934], ["La", 0.4745, 0.2072, 0.594], ["O", 0.0989, 0.7846, 0.3017], ["La", 0.6079, 0.5205, 0.4614], ["Hf", 0.5194, 0.674, 0.7084], ["O", 0.8852, 0.5306, 0.8912], ["O", 0.955, 0.4421, 0.5151], ["La", 0.231, 0.6939, 0.2849], ["O", 0.6517, 0.0054, 0.5396], ["Hf", 0.0489, 0.3436, 0.4898], ["O", 0.0025, 0.3421, 0.8723], ["O", 0.7698, 0.5623, 0.634], ["Hf", 0.8485, 0.1817, 0.8223], ["O", 0.9339, 0.8579, 0.5984], ["O", 0.4284, 0.7119, 0.256], ["O", 0.487, 0.7562, 0.7757], ["O", 0.913, 0.6545, 0.5412], ["Hf", 0.3183, 0.4875, 0.5631], ["Hf", 0.429, 0.7018, 0.8485], ["La", 0.0238, 0.3774, 0.3369], ["O", 0.2433, 0.4138, 0.4852], ["O", 0.0471, 0.2363, 0.7882], ["Hf", 0.1129, 0.4274, 0.7967], ["Hf", 0.365, 0.3653, 0.6883], ["O", 0.3248, 0.0798, 0.8205], ["Hf", 0.7398, 0.5752, 0.7207], ["O", 0.8623, 0.6251, 0.7879], ["O", 0.1443, 0.6705, 0.4875], ["O", 0.8391, 0.1991, 0.7406], ["O", 0.4232, 0.2298, 0.6835], ["O", 0.0329, 0.5291, 0.2756], ["La", 0.6284, 0.9832, 0.7262], ["O", 0.7765, 0.7243, 0.447], ["Hf", 0.0236, 0.7804, 0.7565], ["Hf", 0.9578, 0.544, 0.4419], ["O", 0.9956, 0.7075, 0.4067], ["O", 0.3739, 0.3057, 0.7733], ["Hf", 0.0068, 0.2184, 0.7019], ["Hf", 0.4895, 0.4765, 0.8086], ["O", 0.7782, 0.4694, 0.4715], ["La", 0.527, 0.6292, 0.3183], ["La", 0.918, 0.4273, 0.6927], ["O", 0.3274, 0.0333, 0.3732], ["O", 0.4101, 0.5569, 0.6417], ["O", 0.7372, 0.258, 0.8327], ["La", 0.7571, 0.0401, 0.4572], ["O", 0.434, 0.5387, 0.8679], ["O", 0.2029, 0.173, 0.4271], ["La", 0.1634, 0.0964, 0.7655], ["O", 0.2769, 0.7967, 0.3747], ["O", 0.4223, 0.4172, 0.3192], ["Hf", 0.1513, 0.8709, 0.3753], ["La", 0.3009, 0.6341, 0.4301], ["O", 0.3893, 0.8341, 0.8706], ["O", 0.4754, 0.8014, 0.6716], ["Hf", 0.0381, 0.1119, 0.3896], ["Hf", 0.8319, 0.8891, 0.6591], ["O", 0.6477, 0.0622, 0.3853], ["Hf", 0.9596, 0.7089, 0.6235], ["O", 0.6744, 0.8656, 0.2592], ["O", 0.1502, 0.764, 0.5963], ["Hf", 0.8191, 0.8316, 0.3793], ["O", 0.9061, 0.9749, 0.4497], ["O", 0.444, 0.8462, 0.4541], ["La", 0.7879, 0.8616, 0.8151], ["O", 0.1472, 0.2741, 0.3473], ["O", 0.6595, 0.8398, 0.3745], ["O", 0.4445, 0.5481, 0.4089], ["Hf", 0.3389, 0.1311, 0.4476], ["O", 0.6088, 0.4102, 0.8278], ["O", 0.0227, 0.9344, 0.3696], ["La", 0.5403, 0.8093, 0.5815], ["Hf", 0.5799, 0.5403, 0.6049], ["O", 0.2507, 0.5557, 0.3415], ["O", 0.898, 0.0642, 0.8703], ["O", 0.7477, 0.9922, 0.6343], ["Hf", 0.3263, 0.3639, 0.3854], ["O", 0.9, 0.1898, 0.5276], ["O", 0.8124, 0.1804, 0.2893], ["O", 0.3874, 0.5088, 0.7468], ["O", 0.1821, 0.8605, 0.8917], ["O", 0.8724, 0.0212, 0.3433], ["O", 0.4356, 0.981, 0.756], ["O", 0.1829, 0.2451, 0.6898], ["O", 0.8912, 0.4624, 0.3704], ["O", 0.7531, 0.6854, 0.328], ["O", 0.6202, 0.4357, 0.5524], ["O", 0.1814, 0.9295, 0.4603], ["O", 0.2372, 0.5771, 0.8388], ["O", 0.6369, 0.6295, 0.7717], ["Hf", 0.7832, 0.1507, 0.5875], ["O", 0.4148, 0.9823, 0.6097], ["O", 0.465, 0.0692, 0.4585], ["Hf", 0.7046, 0.9977, 0.3205], ["O", 0.923, 0.2546, 0.6406], ["La", 0.9714, 0.8463, 0.4957], ["O", 0.5627, 0.4946, 0.6872], ["La", 0.9059, 0.6095, 0.3095], ["Hf", 0.7928, 0.4431, 0.8257], ["La", 0.0891, 0.6338, 0.8787], ["H", 0.7504, 0.8687, 0.2464], ["H", 0.473, 0.8538, 0.2872], ["H", 0.7665, 0.2187, 0.2747], ["H", 0.5054, 0.7656, 0.236], ["H", 0.6079, 0.7088, 0.9036], ["H", 0.1292, 0.8974, 0.8873], ["H", 0.9807, 0.099, 0.886], ["H", 0.038, 0.3086, 0.8981]]}, "definitions": "The barrier for holes is the channel's valence edge less the insulator's, and that for electrons is the insulator's conduction edge less the channel's. By our own rule, the glass's valence edge passes over one filled level for every 20 anions, which in oxides usually puts it 0.2 to 0.7 eV under the highest, and with nitrogen can put it further. Its conduction edge passes over up to as many empty levels that are spread over fewer than ten atoms.", "run_times": ["r²SCAN and HSE06 on the channel in our DFT code, 2 runs (3 to 12 atoms): 17 to 235 s each on 16 vCPUs (AMD EPYC, Intel Xeon).", "melt, quench and vibrations of the glass with PET-MAD, 6 runs (98 atoms): 1,473 to 1,861 s each on 4 vCPUs (AMD EPYC).", "r²SCAN relaxation of the glass in our DFT code, 6 runs (98 atoms): 194 to 507 s each on 16 vCPUs (AMD EPYC, Intel Xeon).", "levels of the glass in our DFT code, once with HSE06 and twice with dielectric-dependent PBE0, 6 runs (98 atoms): 481 to 1,260 s each on 16 vCPUs (AMD EPYC, Intel Xeon).", "melt and quench of the film with PET-MAD, 16 runs (138 atoms): 2,335 to 3,879 s each on 4 vCPUs (AMD EPYC).", "relaxation of the sheet on the film with PET-MAD and D3, 16 runs (174 atoms): 405 to 807 s each on 4 vCPUs (AMD EPYC).", "r²SCAN+rVV10 relaxation of the stack in our DFT code, 16 runs (174 atoms): 125 to 255 s each on 16 vCPUs (AMD EPYC, Intel Xeon)."]}